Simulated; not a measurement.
{"formula": "Ag2NiRhF8", "space_group": "P2/m", "property": "surface energy and work function", "of": {"face": "(0 0 1)", "termination": "half a plane of Ag, with 2 F at 1.07 Å beneath it as cut"}, "method": {"name": "r²SCAN on a slab", "program": "dft", "known_error": "In our r²SCAN tests on four faces of Fe and Ni, work functions were 0.25 to 1.0 eV too low, and Fe's mean surface energy matched measurement; other magnets' are untested."}, "notes": ["The slab was started in the crystal's magnetic order, and no other was tried at the face.", "The surface stress is rough: in our test on one face of a metal, it went from 0.8 to 1.9 N/m with the mesh and the thickness.", "The moments are sizes, for each element's outermost atoms, however deep those lie. Each is within a sphere whose radius is about 0.4 of its atom's shortest bond, so a change in that bond at the face changes the value by that alone.", "The cut leaves half of one plane on each side, and a face that ends in a whole plane can have very different values.", "The cut breaks 19.0 Ag–F (2.25 to 2.48 Å) bonds per nm², for the two new faces together.", "The slab's atoms weren't shaken in DFT, so any distortion that orders the orbitals at the face may have been missed. In our tests with a U on six faces whose ions have a choice of orbitals, shaking lowered two surface energies, by 12 and 23%.", "The slab is bare and stoichiometric. A learned potential (PET-OMat) chose its cut and starting positions, from which r²SCAN relaxed it. A reconstruction may have been missed, and no other thickness was tried.", "The remaining notes are on the crystal's structure and ground state.", "Without a U, r²SCAN can turn an insulating oxide or halide with moments into a metal.", "r²SCAN can give a metal moments that are too large, or that the real one lacks, and can choose the wrong order."], "caution": "Some of these results are doubtful; see the notes after them.", "values": {"surface_energy_J_per_m2": 0.54, "work_function_eV": 6.25, "tensile_surface_stress_averaged_over_directions_N_per_m": -0.1, "outer_atoms_move_out_from_slab_middle_A": {"Ag": -0.64}, "moment_within_spheres_of_topmost_atoms_μB": {"Ni": 1.55}, "their_moment_within_spheres_in_the_crystal_μB": {"Ni": 1.55}}, "structure": {"cell": {"a": 5.035, "b": 6.281, "c": 5.238, "beta": 92.74}, "sites": [["Ag", "2i", 0, 0.2392, 0], ["Ni", "1g", 0.5, 0, 0.5], ["Rh", "1h", 0.5, 0.5, 0.5], ["F", "2m", 0.2617, 0, 0.2097], ["F", "2n", 0.25, 0.5, 0.2001], ["F", "4o", 0.306, 0.2557, 0.643]], "relaxed_in": "r²SCAN", "starting_structure": "a calculated one from the Alexandria database", "slab": {"atoms": 24, "thickness_A": 10.5, "surface_cell": {"a": 5.04, "b": 6.28, "gamma": 90.0}}}, "ground_state": {"method": "r²SCAN", "program": "dft", "energy_above_hull_meV_per_atom": 34, "magnetic_order": "ferromagnetic", "kind_of_order_is_decided_in_this_method": false}, "notes_on_the_results": {"notes": ["In r²SCAN+U (U = 2.4 eV on Ni) the crystal is a metal. Here it's relaxed and cut without the U, which our slabs keep only for closed shells, or for magnets with a clear gap. The slab's d or f electrons may still have settled in other orbitals than the crystal's, which isn't checked directly.", "The remaining notes are on the crystal's structure and ground state.", "The magnetic order is undecided, since the lowest states are too close to rank with confidence.", "The ground state's Fermi level lies about 0.2 eV below a gap of about 1.6 eV, with 1 hole between them for every 12 atoms."]}, "run_times": {"this_property": ["The learned potential PET-OMat, first guess at the structure, which DFT may not use (12 atoms): 11 s on 4 vCPUs (Intel Xeon).", "The learned potential PET-OMat, screening and relaxations of candidate slabs, 3 runs (at most 96 atoms): from 76 s (1 face) to 5.3 min (14 faces) on 16 vCPUs (Intel Xeon), summing to 8.2 min.", "r²SCAN relaxation in a fixed cell, 3 runs (spin-polarised, cell with vacuum): from 39 s (24 atoms, 48 k-points, 5 steps) to 2.9 min (48 atoms, 32 k-points, 6 steps) on 16 vCPUs, summing to 4.9 min.", "r²SCAN single point, 6 runs (spin-polarised): from 22 s (12 atoms, 1,287 k-points) to 3.4 min (48 atoms, 66 k-points, cell with vacuum) on 16 vCPUs, summing to 10 min.", "Together these used 6.2 vCPU-hours.", "These runs were for 3 cuts of its faces together."]}}